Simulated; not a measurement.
{"formula": "NaTl2NpS4", "space_group": "P2/m", "property": "Bader charges", "method": {"name": "r²SCAN+rVV10, with Bader's analysis of the density", "program": "our DFT code", "known_error": "In our tests on over 100 crystals, our DFT code's and VASP's mean charges of an element differed by 0.01 e in the median, and by about 0.3 e at most, in perchlorates, where our DFT code's match a calculation with all the electrons."}, "notes": ["Sites are numbered by element in the order of the structure's list, and are given only where an element's atoms differ by 0.05 e or more.", "A Bader charge is not an oxidation state: in a salt it's usually smaller, and in an alloy it also counts how the atoms share the space.", "Our own script averages the atoms' charges, and gives any maximum of the density on a bond between two like atoms of a non-metal or metalloid to those atoms.", "The values leave out spin–orbit coupling.", "The remaining notes are on the crystal's structure and ground state.", "A partly filled 5f shell has several states in r²SCAN, and a calculation can end in one that is up to 0.1 eV per atom above the lowest, with another gap and another ranking of the magnetic orders.", "The ground state's moments on neptunium are the spins alone, without the orbital moments that spin–orbit coupling brings. The real moments on neptunium, and their order, may be quite different, or they may vanish.", "r²SCAN puts the filled 5f levels of neptunium too high and the empty ones too low, so the real gap may be much wider than r²SCAN's.", "r²SCAN+rVV10 can choose the wrong magnetic order, or give one to a crystal that really has none."], "caution": "The crystal's structure or ground state is in some doubt; see the notes after the results.", "values": {"mean_charges_e": {"Na": 0.86, "Tl": 0.61, "Np": 2.01, "S": -1.02}, "charges_of_unlike_sites_e": {"S1": -1.07, "S2": -0.98}, "mean_basin_volumes_Å3": {"Na": 9.0, "Tl": 29.2, "Np": 18.5, "S": 29.2}}, "structure": {"cell": {"a": 6.876, "b": 4.04, "c": 7.627, "beta": 106.96}, "sites": [["Na", "1a", 0, 0, 0], ["Tl", "1f", 0, 0.5, 0.5], ["Tl", "1g", 0.5, 0, 0.5], ["Np", "1e", 0.5, 0.5, 0], ["S", "2m", 0.2827, 0, 0.7993], ["S", "2n", 0.2696, 0.5, 0.2026]], "relaxed_in": "r²SCAN+rVV10", "starting_structure": "a calculated one from the Alexandria database"}, "ground_state": {"method": "r²SCAN+rVV10", "program": "our DFT code", "energy_above_hull_meV_per_atom": 75, "magnetic_order": "ferromagnetic", "kind_of_order_is_decided_in_this_method": false}, "notes_on_the_results": {"notes": ["The remaining notes are on the crystal's structure and ground state.", "The magnetic order is undecided, since the states that were compared may fill their orbitals differently."]}, "run_times": {"this_property": ["Our DFT code, r²SCAN+rVV10 single point with Bader charges (8 atoms, 200 k-points, spin-polarised): 2.8 min on 16 vCPUs (Intel Xeon)."]}}